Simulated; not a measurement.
{"formula": "Hf3PtCu2Zn3", "space_group": "P-62m", "property": "plasma frequency and Fermi velocity", "method": {"name": "r²SCAN", "program": "The DFT code and BoltzTraP2 26.3.1", "known_error": "In our tests on 28 metals, its plasma frequencies missed the measured ones by 13% in the median and were mostly too high, most of all in the magnets Fe and FeSn, at 1.7 and 2.6 times the measured."}, "notes": ["BoltzTraP2 interpolated the bands from 140 irreducible k-points. The sums over the Fermi surface are at 300 K, without spin–orbit coupling. The plasma frequency is Drude's, unscreened. All electrons are taken to have one mean free path λ, which isn't calculated. Correlations that make electrons heavier are left out."], "values": {"plasma_frequency_eV": 3.46, "rms_fermi_velocity_1e5_m_per_s": 3.4, "resistivity_times_mean_free_path_1e-16_ohm_m2": 14.8, "lowest_plasma_frequency_eV": 2.18, "highest_plasma_frequency_eV": 5.14, "resistivity_times_mean_free_path_along_best_axis_1e-16_ohm_m2": 6.76, "resistivity_times_mean_free_path_along_worst_axis_1e-16_ohm_m2": 36.5}, "structure": {"cell": {"a": 6.846, "c": 3.59}, "sites": [["Hf", "3f", 0.4037, 0, 0], ["Pt", "1a", 0, 0, 0], ["Cu", "2d", "1/3", "2/3", 0.5], ["Zn", "3g", 0.7285, 0, 0.5]], "relaxed_in": "r²SCAN", "starting_structure": "a calculated one from the Open Quantum Materials Database"}, "ground_state": {"method": "r²SCAN", "program": "dft", "energy_above_hull_meV_per_atom": 55, "magnetic_order": "none"}, "notes_on_the_results": {"notes": ["The plasma frequency is 2.18 eV in the ab plane and 5.14 along c, with a root mean square of 3.46. On their own k-mesh, these sums have 0.64 states per eV and atom at the Fermi level.", "The resistivity times λ is 36.5 × 10⁻¹⁶ Ω m² in the ab plane and 6.76 along c, with a harmonic mean of 14.8."]}, "run_times": {"this_property": ["r²SCAN single point with band energies, 2 runs (9 atoms, 396 k-points): 37 s (bands at 56 k-points) and 64 s (bands at 140 k-points) on 4 vCPUs (Intel Xeon).", "r²SCAN single point with band energies (9 atoms, 396 k-points, bands at 320 k-points): 28 s on 16 vCPUs (Intel Xeon).", "BoltzTraP2, band interpolation and Boltzmann transport, 2 runs (9 atoms, 6 bands): 4 s (56 irreducible k-points) and 5 s (140 irreducible k-points) on 4 vCPUs (AMD EPYC).", "Together these used 15 vCPU-minutes."]}}